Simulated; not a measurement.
{"formula": "BaTiV2O8", "space_group": "P-3m1", "property": "vacancy", "of": {"defect": "Ba vacancy", "charge": 0}, "method": {"name": "r²SCAN supercell, relaxed in a fixed cell", "program": "dft", "known_error": "In 25 pure metals the vacancy's energy was 0.3 eV from the measured one on average and up to 1.1 eV off, and five vacancies other than O's in compounds with a gap were 0.2 to 1.1 eV too low; no alloy or metallic compound was checked, and of magnetic compounds only two oxides, whose O vacancies were 0.3 and 0.9 eV too high."}, "notes": ["It is in a supercell of 96 atoms that repeats every 11.0 Å.", "In the compound the chemical potential of Ba is at most its element's, and wherever it is lower, the vacancy costs less by as much.", "Only the neutral defect was calculated, though in a crystal with a gap a charged one may cost less.", "The remaining notes are on the crystal's structure and ground state.", "In our tests on thirteen oxides of pentavalent V, the gap in r²SCAN was from 13% narrower than the measured one to 30% wider, and more often wider."], "caution": "Some of these results are doubtful; see the notes after them.", "structure": {"cell": {"a": 5.505, "c": 7.115}, "sites": [["Ba", "1a", 0, 0, 0], ["Ti", "1b", 0, 0, 0.5], ["V", "2d", "1/3", "2/3", 0.2603], ["O", "2d", "1/3", "2/3", 0.029], ["O", "6i", 0.1607, 0.8393, 0.3331]], "relaxed_in": "r²SCAN", "starting_structure": "a calculated one, made by putting other elements into a structure from the Materials Project or the Crystallography Open Database and relaxing it with the learned potential PET-OMat"}, "values": {"formation_energy_with_its_atom_put_in_its_element_eV": 10.49, "element_as": "bcc Ba (space group Im-3m)", "change_of_net_moment_muB": 0.0}, "ground_state": {"method": "r²SCAN", "program": "dft", "energy_above_hull_meV_per_atom": 0, "magnetic_order": "none"}, "notes_on_the_results": {"notes": ["With no atom moved, it would take 12.31 eV in a run without spin, and perhaps far less with spin.", "Relaxing moves the nearest atoms: 12 O by between 0.24 Å inwards and 0.32 Å outwards. That counts only the distance from the site, and the whole move is up to 0.90 Å. The distances that shorten by 0.4 Å or more, to under 3.6 Å, are 1 O–O from 3.21 to 1.45 Å, 2 O–V from 3.79 to 2.75 Å, 2 O–V from 3.99 to 3.56 Å, 4 O–O from 3.77 to 3.22 Å, 2 O–O from 3.77 to 3.33 Å, 2 O–O from 4.01 to 3.40 Å and 8 more, which may include new bonds.", "The crystal's gap in r²SCAN is 2.67 eV, and the vacancy leaves no level deep in it, and no free electrons or holes.", "The vacancy is set against the supercell relaxed without it, which lies 0.11 eV under the undistorted crystal. A learned potential (PET-OMat) finds the crystal itself ready to distort, as DFT does, so DFT started from the undistorted crystal. There was no general search for other minima, and one may be lower. Four further starting structures for DFT had a new bond between two of the vacancy's anions. One of those gave the lowest form. Its lead over the other forms may include the crystal's own gain. Also relaxed: the same site from a starting structure with bonded anions, 0.99 eV higher (its largest move is O's 1.64 Å and its shortest new contact is O–O at 1.42 Å); the same site from the undistorted crystal, 1.12 eV higher (its largest move is O's 0.19 Å); the same site from a starting structure with bonded anions, 1.56 eV higher (its largest move is O's 1.81 Å and its shortest new contact is O–O at 1.43 Å); the same site from a starting structure with bonded anions, 1.81 eV higher."]}, "run_times": {"this_property": ["The learned potential PET-OMat, relaxations of a supercell with a vacancy (95 atoms, 1 defect position): 3.3 min on 16 vCPUs (AMD EPYC).", "r²SCAN relaxation in a fixed cell, 7 runs (9 k-points): from 38 s (95 atoms, 9 steps) to 2.6 min (95 atoms, 18 steps) on 16 vCPUs (AMD EPYC), summing to 10 min.", "r²SCAN single point, 13 runs: from 16 s (95 atoms, 9 k-points) to 77 s (95 atoms, 9 k-points, spin-polarised) on 16 vCPUs (AMD EPYC), summing to 12 min.", "r²SCAN single point, 2 runs (12 atoms): 6 s (72 k-points) and 6 s (144 k-points) on 4 vCPUs (AMD EPYC).", "Together these used 6.8 vCPU-hours.", "Its runs, timed or not, include those on the perfect crystal, but not any shared ones behind its element's energy."]}}